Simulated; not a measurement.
{"formula": "La3Co2Ni7", "space_group": "R-3m", "property": "a calculation that gave no result", "of": {"calculation": "small strains"}, "method": {"name": "small strains, for the crystal as relaxed in r²SCAN", "program": "The DFT code for the ground state"}, "notes": ["The remaining notes are on the crystal's structure and ground state.", "r²SCAN puts the magnetic metals Cr, Fe and Co too low in energy beside many of their compounds, so one that has been made can seem unstable, most of all where that element is among its competing phases.", "r²SCAN can give a metal moments that are too large, or that the real one lacks, and can choose the wrong order."], "caution": "The crystal's structure or ground state is in some doubt; see the notes after the results.", "structure": {"cell": {"a": 5.022, "c": 24.94}, "sites": [["La", "3a", 0, 0, 0], ["La", "6c", 0, 0, 0.1376], ["Co", "6c", 0, 0, 0.3326], ["Ni", "3b", 0, 0, 0.5], ["Ni", "18h", 0.1657, 0.8343, 0.4128]], "relaxed_in": "r²SCAN", "starting_structure": "a calculated one from the Alexandria database"}, "ground_state": {"method": "r²SCAN", "program": "dft", "energy_above_hull_meV_per_atom": 59, "magnetic_order": "antiferromagnetic", "kind_of_order_is_decided_in_this_method": false}, "notes_on_the_results": {"notes": ["A strained cell's calculation didn't finish.", "The remaining notes are on the crystal's structure and ground state.", "The magnetic order is undecided, since the lowest states are too close to rank with confidence."]}, "run_times": {"this_calculation": ["r²SCAN relaxation in a fixed cell for the elastic constants, 4 runs (24 atoms, 9×9×9 k-mesh, spin-polarised): from 8.8 min (5 steps) to 14 min (6 steps) on 16 vCPUs (Intel Xeon), summing to 43 min.", "r²SCAN relaxation in a fixed cell for the elastic constants, 3 runs (24 atoms, 9×9×9 k-mesh, spin-polarised): from 23 min (4 steps) to 2.9 h (6 steps) on 16 vCPUs (Intel Xeon), summing to 5.5 h.", "r²SCAN single point for the elastic constants (24 atoms, 9×9×9 k-mesh, spin-polarised): 7.4 min on 16 vCPUs (Intel Xeon).", "r²SCAN relaxation in a fixed cell for the elastic constants, with its SCF unconverged, 2 runs (24 atoms, 9×9×9 k-mesh, spin-polarised): 98 min and 3.3 h (8 steps) on 16 vCPUs (Intel Xeon).", "r²SCAN relaxation in a fixed cell for the elastic constants, unfinished (24 atoms, 9×9×9 k-mesh, spin-polarised): 6.2 h on 16 vCPUs (Intel Xeon).", "Together these used 281 vCPU-hours."]}}